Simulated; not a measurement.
{"formula": "Rh2Pd5Pt5", "space_group": "C2/m", "property": "magnetic ground state among collinear orders", "method": {"name": "r²SCAN", "program": "dft", "known_error": "On metals with no moment on V to Ni or in an f shell in our tests, it told rightly whether a magnet has a net moment or is an antiferromagnet in 4 of 7, gave moments to 7 of 18 that have no magnetic order, and made weak magnets' moments several times too large. Its competing phases and elements may have used any of our builds. Put on one zero, their energies agreed within 0.13 meV per atom in nine of ten, but about one magnetic run in fifty ended in another state."}, "notes": ["The moments are spins alone, and a site's is that within a sphere whose radius is about 0.4 of its atom's shortest bond.", "A label such as Pd1 counts that element's sites, in the structure's order.", "The values with spin–orbit coupling rest on a further run, with no atom moved and the spins started along c. All the others leave it out.", "The magnetic orders were compared without spin–orbit coupling, which is strong on Rh, and can change which is lowest.", "r²SCAN can give a metal moments that are too large, or that the real one lacks, and can choose the wrong order."], "caution": "Some of these results are doubtful; see the notes after them.", "structure": {"cell": {"a": 11.675, "b": 3.913, "c": 8.761, "beta": 116.25}, "sites": [["Rh", "4i", 0.1708, 0, 0.4993], ["Pd", "2a", 0, 0, 0], ["Pd", "4i", 0.0822, 0, 0.745], ["Pd", "4i", 0.2508, 0, 0.2529], ["Pt", "2d", 0, 0.5, 0.5], ["Pt", "4i", 0.3344, 0, 0.0013], ["Pt", "4i", 0.4146, 0, 0.7445]], "relaxed_in": "r²SCAN", "starting_structure": "a calculated one from the Alexandria database"}, "values": {"magnetic_order": "ferromagnetic", "kind_of_order_is_decided_in_this_method": true, "net_moment_μB_per_formula_unit": 6.47, "magnetisation_T": 0.42, "site_moments_μB": {"Rh": 1.25, "Pd1": 0.27, "Pd2": 0.43, "Pd3": 0.44, "Pt1": 0.48, "Pt2": 0.34, "Pt3": 0.5}, "spin_polarisation_at_fermi_level_percent": -20, "with_spin_orbit": {"sizes_of_spin_moments_μB": {"Rh": 1.1, "Pd": {"from": 0.2, "to": 0.36}, "Pt": {"from": 0.25, "to": 0.4}}, "net_spin_moment_μB_per_formula_unit": 5.29}, "without_it_on_the_same_k_points": {"sizes_of_spin_moments_μB": {"Rh": 1.24, "Pd": {"from": 0.26, "to": 0.44}, "Pt": {"from": 0.32, "to": 0.49}}, "net_spin_moment_μB_per_formula_unit": 6.34}, "list_of_orders": [{"order": "parallel spins", "energy_meV_per_magnetic_atom": 0}, {"order": "spins opposed in none of the Rh–Rh pairs at 2.69 Å, none of the Pd3–Pt3 pairs at 3.90 Å and all of the Pt3–Pt3 pairs at 4.01 Å (0.3 μB on Pd)", "energy_meV_per_magnetic_atom": 28}, {"order": "spins opposed in none of the Rh–Rh pairs at 2.69 Å, all of the Pd3–Pt3 pairs at 3.90 Å and all of the Pt3–Pt3 pairs at 4.01 Å (0.2 μB on Pd and 0.3 μB on only 2/3 of the Pt)", "energy_meV_per_magnetic_atom": 73}, {"order": "spins opposed in all of the Rh–Rh pairs at 2.69 Å (0.4 μB on Rh, no moment on Pd and 0.1 μB on Pt)", "energy_meV_per_magnetic_atom": 112}]}, "ground_state": {"method": "r²SCAN", "program": "dft", "energy_above_hull_meV_per_atom": 21}, "notes_on_the_results": {"notes": ["By their coarse meshes of k-points, the list's energies can be several meV off.", "The polarisation is averaged over about 0.1 eV, and is negative since it favours the minority spin.", "This is the lowest state found from 42 collinear starts. The list's distances and energies, per Rh, are from rougher runs with fewer k-points, on the structure relaxed from parallel spins. With the two compared states relaxed and with the full k-points, the best other state lies 23 meV per Rh higher. The list leaves out further states, from +108 up."]}}